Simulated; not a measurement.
{"formula": "Cs2SrInSb2", "space_group": "Ibam", "property": "plasma frequency and Fermi velocity", "method": {"name": "r²SCAN+rVV10", "program": "The DFT code and BoltzTraP2 26.3.1", "known_error": "In our tests on 28 metals, its plasma frequencies missed the measured ones by 13% in the median and were mostly too high, most of all in the magnets Fe and FeSn, at 1.7 and 2.6 times the measured."}, "notes": ["BoltzTraP2 interpolated the bands from 4291 irreducible k-points. The sums over the Fermi surface are at 300 K, without spin–orbit coupling. The plasma frequency is Drude's, unscreened. All electrons are taken to have one mean free path λ, which isn't calculated. Correlations that make electrons heavier are left out."], "values": {"plasma_frequency_eV": 1.74, "rms_fermi_velocity_1e5_m_per_s": 4.23, "resistivity_times_mean_free_path_1e-16_ohm_m2": 69.8, "lowest_plasma_frequency_eV": 0.6, "highest_plasma_frequency_eV": 2.55, "resistivity_times_mean_free_path_along_best_axis_1e-16_ohm_m2": 33.4, "resistivity_times_mean_free_path_along_worst_axis_1e-16_ohm_m2": 585}, "structure": {"cell": {"a": 7.484, "b": 17.494, "c": 7.761}, "sites": [["Cs", "8j", 0.2399, 0.3212, 0], ["Sr", "4a", 0, 0, 0.25], ["In", "4b", 0.5, 0, 0.25], ["Sb", "8j", 0.2323, 0.5981, 0]], "relaxed_in": "r²SCAN+rVV10", "starting_structure": "a calculated one from the Alexandria database"}, "ground_state": {"method": "r²SCAN+rVV10", "program": "dft", "energy_above_hull_meV_per_atom": 87, "magnetic_order": "none"}, "notes_on_the_results": {"notes": ["The plasma frequency is 2.55 eV along c, 1.50 along a and 0.60 along b, with a root mean square of 1.74. On their own k-mesh, these sums have 0.27 states per eV and atom at the Fermi level.", "The resistivity times λ is 33.4 × 10⁻¹⁶ Ω m² along c, 88.4 along a and 585 along b, with a harmonic mean of 69.8."]}, "run_times": {"this_property": ["r²SCAN+rVV10 single point with band energies, 12 runs (12 atoms, 96 k-points): from 14 s (bands at 32 k-points) to 3.3 min (bands at 2,146 k-points) on 16 vCPUs, summing to 15 min.", "BoltzTraP2, band interpolation and Boltzmann transport, 5 runs (12 atoms, 2 bands): from 2 s (197 irreducible k-points) to 12 s (1,352 irreducible k-points) on 4 vCPUs (AMD EPYC), summing to 24 s.", "BoltzTraP2, band interpolation and Boltzmann transport (12 atoms, 2 bands, 4,291 irreducible k-points): 62 s on 32 vCPUs (AMD EPYC).", "Together these used 4.5 vCPU-hours."]}}